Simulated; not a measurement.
{"formula": "MgZnPdF6", "space_group": "P-31c", "property": "dielectric response", "method": {"name": "r²SCAN finite displacements for the vibrations and the Born charges, by forces and Berry phases, and HSE06 perturbation theory for the electronic permittivity, at 0 K, in its magnetic order", "program": "dft", "known_error": "In our tests of this method on magnetic insulators in which HSE06 gave a value, most of them with a U, the electronic permittivity was typically 5% from the measured one (12 crystals, whose mean errors reached 10%), and the static one typically 7% (15, many measured at room temperature, whose mean errors reached 21%), but no tested crystal had a moment on a 4d or 5d metal."}, "notes": ["Perturbation theory here doesn't take r²SCAN with spin, so the electronic permittivity is HSE06's, on the same structure.", "The indices and the reflectance, at normal incidence, hold well below the gap and above the vibrations, and the polarisability is by Clausius and Mossotti's relation. A single permittivity is a mean over directions, and the single index and the reflectance follow from the mean electronic permittivity. The principal indices are listed lowest first, and the birefringence is their spread.", "Tensors have x along a and y in the plane of a and b, and a Born tensor is that of the atom at its site's listed position, with a row for each direction of the field.", "The listed frequencies are harmonic, at Γ and transverse, with each degenerate set given once. Stability away from Γ wasn't calculated.", "The remaining notes are on the crystal's structure and ground state.", "r²SCAN can choose the wrong magnetic order, or give one to a crystal that really has none."], "caution": "The crystal's structure or ground state is in some doubt; see the notes after the results.", "structure": {"cell": {"a": 5.219, "c": 9.154}, "sites": [["Mg", "2c", "1/3", "2/3", 0.25], ["Zn", "2d", "2/3", "1/3", 0.25], ["Pd", "2b", 0, 0, 0], ["F", "12i", 0.0061, 0.3524, 0.1341]], "relaxed_in": "r²SCAN", "starting_structure": "a calculated one from the Alexandria database"}, "values": {"static_permittivity": 5.96, "electronic_permittivity": 2.45, "ionic_permittivity": 3.51, "refractive_index": 1.56, "principal_refractive_indices": [1.559, 1.566, 1.566], "birefringence": 0.008, "reflectance_below_the_gap": 0.048, "electronic_polarisability_Å3_per_formula_unit": 8.38, "static_permittivity_tensor": [[5.75, 0, 0], [0, 5.75, 0], [0, 0, 6.37]], "electronic_permittivity_tensor": [[2.45, 0, 0], [0, 2.45, 0], [0, 0, 2.43]], "born_charges_e": [{"site": "Mg", "mean": 2.14, "tensor": [[2.19, 0, 0], [0, 2.19, 0], [0, 0, 2.04]]}, {"site": "Zn", "mean": 2.34, "tensor": [[2.38, 0, 0], [0, 2.38, 0], [0, 0, 2.27]]}, {"site": "Pd", "mean": 2.34, "tensor": [[2.34, -0.14, 0], [0.14, 2.34, 0], [0, 0, 2.34]]}, {"site": "F", "mean": -1.14, "tensor": [[-1.12, 0.18, 0.33], [0.16, -1.18, -0.42], [0.32, -0.4, -1.11]]}], "infrared_active_frequencies_cm-1": [114, 135, 141, 164, 194, 211, 278, 285, 310, 341, 349, 394, 411, 460], "permittivity_that_each_adds": [0.0, 0.47, 0.09, 0.04, 0.03, 0.66, 0.0, 0.0, 0.38, 0.07, 0.42, 0.86, 0.33, 0.17], "other_optical_frequencies_cm-1": [105, 109, 144, 157, 169, 222, 231, 259, 286, 286, 298, 328, 362, 389, 390, 406, 458, 479, 482, 521], "highest_polar_longitudinal_frequency_cm-1": 550}, "ground_state": {"method": "r²SCAN", "program": "dft", "energy_above_hull_meV_per_atom": 30, "magnetic_order": "antiferromagnetic"}, "notes_on_the_results": {"notes": ["Of the 3.51 that the ions add to the mean permittivity, 0.86 comes from the vibration at 394 cm⁻¹ (kinetic energy 65% F and 29% Mg), 0.66 from that at 211 cm⁻¹ (85% F and 11% Zn) and 0.47 from that at 135 cm⁻¹ (53% F, 28% Zn and 12% Mg). The polar vibrations' mean frequency, weighted by what each adds and taken over inverse squares, is 235 cm⁻¹.", "The lowest optical vibration's kinetic energy is 76% Zn and 21% F, and the highest one's 59% F and 34% Mg.", "The structure's symmetry forbids piezoelectricity.", "For comparison, the crystal was relaxed again and calculated wholly in PBEsol, with a U of 3.5 eV on Pd. Its volume there is 0.1% larger. Its gap on the k-mesh is then 2.69 eV. That gives a mean electronic permittivity of 2.85 and a static one of 6.54, with the lowest vibration at 101 cm⁻¹. That relaxation, and any run in PBEsol with phonons or Berry phases, count in this record's times, but not in its values.", "The remaining notes are on the crystal's structure and ground state.", "Without a U, the gap in r²SCAN of a compound with moments on an open d shell can be several times too narrow."]}, "run_times": {"this_property": ["r²SCAN finite-difference Γ-point phonons with their ground state (18 atoms, 75 k-points, spin-polarised): 4.0 min on 16 vCPUs (Intel Xeon).", "r²SCAN single point with Berry-phase polarisation, 10 runs (18 atoms, 144 k-points, spin-polarised): 10 to 46 s each on 16 vCPUs, summing to 5.0 min.", "HSE06 single point (18 atoms, 32 k-points, spin-polarised): 21 s on 16 vCPUs (AMD EPYC).", "HSE06 DFPT permittivity and Born charges with their ground state (18 atoms, 32 k-points, further k-points of its own for the field's response, spin-polarised): 6.4 min on 32 vCPUs (Intel Xeon).", "PBEsol+U single point (18 atoms, 48 k-points, spin-polarised): 9 s on 4 vCPUs (AMD EPYC).", "PBEsol+U single point (18 atoms, 196 k-points, spin-polarised): 9 s on 16 vCPUs (AMD EPYC).", "PBEsol+U relaxation (18 atoms, 48 k-points, spin-polarised, 5 steps): 9 s on 16 vCPUs (AMD EPYC).", "PBEsol+U single point with band energies, 2 runs (18 atoms, 196 k-points, spin-polarised): 12 s (bands at 34 k-points) and 18 s (bands at 73 k-points) on 16 vCPUs (AMD EPYC).", "PBEsol+U DFPT Γ-point phonons, permittivity and Born charges with their ground state (18 atoms, 75 k-points, further k-points of its own for the field's response, spin-polarised): 42 s on 16 vCPUs (AMD EPYC).", "Together these used 6.3 vCPU-hours."]}}